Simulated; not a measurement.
{"formula": "BaMn2Fe4O11", "space_group": "Cc", "property": "band gap and magnetic moments under pressure", "method": {"name": "r²SCAN+U (U = 1.7 eV on Mn and 2.5 eV on Fe), from cells of slightly less and more volume with the shape and atoms relaxed, at 0 K", "program": "dft", "known_error": "In our tests of r²SCAN on nine mostly stiff crystals without moments, the gap's dE/d ln V was on average 1.0 eV from the measured one and its dE/dP 7 meV per GPa, though a soft crystal's error per GPa can be many times that, and those tests say nothing of a magnet's slopes."}, "notes": ["The remaining notes are on the crystal's structure and ground state.", "In our tests on oxides, the gap in r²SCAN with a U missed measured ones by 0.5 eV on average, and was about as often too wide as too narrow.", "r²SCAN+U can choose the wrong magnetic order, or give one to a crystal that really has none."], "caution": "Some of these results are doubtful; see the notes after them.", "structure": {"cell": {"a": 5.809, "b": 10.02, "c": 13.482, "beta": 89.91}, "sites": [["Ba", "4a", -0.0014, 0.1654, 0.0003], ["Mn", "4a", 0.0003, 0.001, 0.7475], ["Mn", "4a", 0.248, 0.2488, 0.7475], ["Fe", "4a", 0.007, 0.4969, 0.8928], ["Fe", "4a", 0.2522, 0.2511, 0.2463], ["Fe", "4a", 0.4927, 0.0026, 0.6021], ["Fe", "4a", 0.4984, 0.333, 0.978], ["O", "4a", -0.0003, 0.3492, 0.4967], ["O", "4a", 0.011, 0.3241, 0.8255], ["O", "4a", 0.014, 0.1619, 0.6726], ["O", "4a", 0.2264, 0.4228, 1.0013], ["O", "4a", 0.2319, 0.0822, 0.17], ["O", "4a", 0.2343, 0.0881, 0.8237], ["O", "4a", 0.265, 0.4115, 0.6726], ["O", "4a", 0.2688, 0.4182, 0.326], ["O", "4a", 0.2731, 0.0772, 0.4927], ["O", "4a", 0.4888, 0.1747, 0.6706], ["O", "4a", 0.4883, 0.3365, 0.826]], "relaxed_in": "r²SCAN+U (U = 1.7 eV on Mn and 2.5 eV on Fe)", "starting_structure": "a calculated one from the Materials Project"}, "values": {"gap_slope_with_pressure_meV_per_GPa": -5.6, "gap_slope_with_log_volume_eV": 0.89, "least_direct_gap_slope_with_log_volume_eV": -0.55, "log_moment_slope_with_log_volume": 0.19, "hydrostatic_bulk_modulus_GPa": 159}, "ground_state": {"method": "r²SCAN+U", "program": "dft", "energy_above_hull_meV_per_atom": 0, "band_gap_eV": 1.44, "magnetic_order": "ferrimagnetic"}, "notes_on_the_results": {"notes": ["With 2% less and more volume (steps of 0.02 in ln V), and the shape and atoms relaxed, in the same magnetic order, the pressure changes by +3.28 and −3.08 GPa, which is a bulk modulus of 159 GPa. Each 1% of volume changes a by 0.19%, b by 0.20% and c by 0.61%, and the angles too.", "The r²SCAN+U gap changes by −22 meV when squeezed and by +14 meV when stretched, so dE/d ln V is 0.89 eV and dE/dP is −5.6 meV per GPa. The two sides differ, so that slope is rough.", "The least direct gap changes by +8 meV when squeezed and by −14 meV when stretched, so its dE/d ln V is −0.55 eV and its dE/dP is 3.5 meV per GPa. The two sides differ, so that slope is rough.", "The integral of the spin density's size, which is 1.33 μB per atom, changes by −0.39% when squeezed and by +0.39% when stretched, so d ln m/d ln V is 0.19. The net moment doesn't change.", "A slope of under 1 eV in the volume is within the method's error, so even its sign is unsure."]}, "run_times": {"this_property": ["r²SCAN+U relaxation in a fixed cell, 9 runs (36 atoms, 120 k-points, spin-polarised): from 3.6 min (2 steps) to 8.9 min (4 steps) on 16 vCPUs (Intel Xeon), summing to 50 min.", "r²SCAN+U single point with band energies, 3 runs (36 atoms, 120 k-points, bands at 32 k-points, spin-polarised): 2.1 to 3.4 min each on 16 vCPUs (Intel Xeon), summing to 7.8 min.", "Together these used 15 vCPU-hours."]}}